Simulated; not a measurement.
{"formula": "Au2Sb3Xe2F19", "space_group": "P-1", "property": "surface energy and band edges", "of": {"face": "(0 0 1)", "terminations": ["Xe, with F at 0.43 Å and F at 1.54 Å beneath it as cut", "F, with F at 1.18 Å beneath it as cut"]}, "method": {"name": "r²SCAN+rVV10 on a slab", "program": "dft"}, "notes": ["The cut isn't flat, but goes round some atoms.", "The cut breaks 2.0 Au–F (2.22 Å) bonds per nm², for the two new faces together.", "The slab's two sides differ, so its energy and stress are their means, and any pair of numbers is in the order of the terminations.", "The slab is bare and stoichiometric. A learned potential (PET-OMat) chose its cut.", "The values leave out spin–orbit coupling."], "caution": "Some of these results are doubtful; see the notes after them.", "values": {"mean_surface_energy_J_per_m2": null, "ionisation_energy_eV": null, "electron_affinity_eV": null}, "structure": {"cell": {"a": 6.37, "b": 8.586, "c": 9.074, "alpha": 98.62, "beta": 100.2, "gamma": 112.44}, "sites": [["Au", "2i", 0.0332, 0.7168, 0.6507], ["Sb", "1a", 0, 0, 0], ["Sb", "2i", 0.4729, 0.247, 0.6165], ["Xe", "2i", 0.2537, 0.6197, 0.8656], ["F", "1g", 0, 0.5, 0.5], ["F", "2i", 0.0311, 0.9523, 0.7898], ["F", "2i", 0.1419, 0.2413, 0.0206], ["F", "2i", 0.1577, 0.2408, 0.5479], ["F", "2i", 0.2269, 0.7442, 0.3121], ["F", "2i", 0.2941, 0.0003, 0.0738], ["F", "2i", 0.321, 0.004, 0.5822], ["F", "2i", 0.4006, 0.5081, 0.3487], ["F", "2i", 0.4249, 0.273, 0.816], ["F", "2i", 0.4886, 0.2297, 0.4101]], "relaxed_in": "r²SCAN+rVV10", "starting_structure": "a calculated one from the Materials Project", "slab": {"atoms": 78, "thickness_A": 26.0, "surface_cell": {"a": 6.37, "b": 8.59, "gamma": 112.4}}}, "ground_state": {"method": "r²SCAN+rVV10", "program": "dft", "energy_above_hull_meV_per_atom": 1, "magnetic_order": "none"}, "notes_on_the_results": {"notes": ["As cut, the slab has an electric field inside, from a polar cut or from charge that passes between its sides, and it wasn't relaxed. Another termination of this face needn't have one. Such a field tilts a slab's levels, and makes its energy depend on its thickness. So its figures are unreliable, and none is given as a value.", "The remaining notes are on the crystal's structure and ground state.", "In our tests on compounds of Rh, Ir, Pd, Pt or Au with oxygen or a halogen, so narrow a gap in r²SCAN+rVV10 was typically 45 to 65% narrower than HSE06's, which may itself be too wide."], "on_the_method": {"known_error": "None applies, since it gives no value."}}, "run_times": {"this_property": ["The learned potential PET-OMat, first guess at the structure, which DFT may not use (26 atoms): 12 s on 4 vCPUs (Intel Xeon).", "The learned potential PET-OMat, screening and relaxations of candidate slabs, 5 runs: from 2.0 min (at most 128 atoms, 1 face) to 13 min (at most 128 atoms, 15 faces) on 16 vCPUs, summing to 26 min.", "r²SCAN+rVV10 relaxation in a fixed cell, 6 runs (cell with vacuum): from 47 s (78 atoms, 6 k-points, 7 steps) to 5.8 min (156 atoms, 6 k-points, 8 steps) on 16 vCPUs, summing to 19 min.", "r²SCAN+rVV10 single point, 18 runs: from 23 s (52 atoms, 6 k-points, cell with vacuum) to 10 min (78 atoms, 63 k-points, cell with vacuum) on 16 vCPUs, summing to 41 min.", "r²SCAN+rVV10 single point with band energies, 5 runs: from 5 s (26 atoms, 40 k-points, bands at 1 k-point) to 5.9 min (130 atoms, 9 k-points, bands at 14 k-points, cell with vacuum) on 16 vCPUs, summing to 11 min.", "HSE06 single point with band energies (26 atoms, 40 k-points, bands at 5 k-points): 44 s on 32 vCPUs (Intel Xeon).", "HSE06 single point, 3 runs (cell with vacuum): from 3.6 min (52 atoms, 6 k-points) to 9.1 min (104 atoms, 4 k-points) on 16 vCPUs (Intel Xeon), summing to 17 min.", "Together these used 31 vCPU-hours.", "These runs were for 5 cuts of its faces together."]}}